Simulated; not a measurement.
{"material": "amorphous La₅₉Ta₃₁Zr₅Te₅ oxide", "nominal_atomic_percent": {"La": 20.63, "O": 65.03, "Ta": 10.84, "Te": 1.75, "Zr": 1.75}, "how_its_cells_were_made": "The learned potential PET-MAD-S 1.6 cooled 6 melts of about 102 atoms (starting temperature 4100 to 4500 K) at 90 to 99 K/ps, with its pressure corrected to DFT's, to 45% of their starting temperature, and then to 300 K in a few ps. VASP, in r²SCAN+rVV10 without spin, then relaxed each glass's atoms and volume at 0 K. Springs kept the hot anions from pairing. So fast a quench leaves more disorder than a real glass has, and the composition may really crystallise or unmix.", "cell": "Number 4 of 6. One cell's values scatter about the glass's.", "atoms_in_the_cell": {"La": 21, "O": 67, "Ta": 11, "Te": 2, "Zr": 2}, "structure": {"method": "A learned potential's quench, last relaxed in r²SCAN+rVV10 by our DFT code.", "cubic_cell_side_angstrom": 11.734, "positions_angstrom": {"La": [[7.43, 1.12, 0.49], [10.38, 5.82, 5.91], [4.09, 10.68, 3.85], [2.39, 10.96, 8.17], [10.12, 2.68, 3.13], [11.02, 1.42, 11.17], [5.03, 4.05, 11.21], [2.07, 3.15, 2.07], [8.05, 2.37, 8.51], [2.86, 7.34, 2.06], [0.53, 9.16, 4.73], [8.7, 4.68, 0.17], [3.96, 11.73, 11.32], [7.4, 8.14, 7.34], [4.24, 7.98, 10.09], [4.08, 7.51, 5.71], [4.28, 2.21, 7.43], [1.2, 5.41, 10.95], [1.89, 4.61, 5.37], [0.82, 9.26, 11.35], [8.83, 7.69, 3.37]], "O": [[8.32, 6.92, 9.1], [4.57, 6.2, 3.6], [8.3, 0.75, 3.09], [4.12, 3.93, 8.97], [1.7, 1.7, 7.1], [10.72, 10.93, 0.18], [8.63, 4.29, 6.41], [2.42, 8.66, 7.47], [10.92, 6.5, 8.0], [6.35, 6.11, 6.44], [6.25, 0.39, 4.67], [9.35, 2.54, 0.86], [1.51, 11.43, 3.98], [6.26, 3.84, 7.43], [11.73, 10.91, 9.15], [9.62, 5.62, 2.18], [1.36, 9.73, 1.95], [4.67, 8.92, 2.4], [8.75, 0.43, 10.38], [11.14, 7.22, 3.77], [5.9, 9.99, 8.23], [6.6, 4.41, 1.52], [3.04, 0.63, 2.04], [11.35, 8.9, 7.01], [1.1, 6.79, 6.0], [2.51, 7.45, 11.45], [3.79, 5.12, 6.58], [8.76, 7.54, 5.61], [7.31, 9.67, 3.32], [11.29, 4.45, 4.13], [9.4, 9.42, 8.82], [5.69, 11.31, 1.82], [7.53, 3.26, 10.49], [9.89, 10.13, 4.12], [5.4, 9.54, 11.46], [7.89, 10.24, 0.62], [7.24, 5.62, 3.99], [0.66, 11.13, 6.39], [5.42, 9.47, 5.54], [1.48, 0.09, 0.0], [2.83, 9.92, 10.17], [3.69, 0.82, 9.18], [0.05, 4.11, 1.36], [4.76, 6.27, 0.9], [5.64, 5.85, 9.81], [9.97, 8.31, 11.2], [2.73, 8.77, 4.29], [2.85, 4.17, 0.33], [7.0, 7.54, 1.77], [7.95, 2.92, 4.37], [1.77, 5.39, 3.09], [5.37, 1.77, 11.68], [4.07, 11.64, 6.36], [0.73, 3.11, 10.1], [7.81, 10.64, 6.11], [2.15, 6.16, 8.79], [2.13, 2.38, 4.49], [4.85, 7.32, 7.9], [10.43, 5.59, 10.58], [5.55, 3.16, 4.95], [6.38, 1.01, 7.51], [0.14, 1.36, 2.06], [0.23, 4.24, 6.96], [0.46, 6.89, 1.18], [11.07, 1.55, 5.07], [0.27, 7.94, 9.57], [10.36, 1.98, 8.65]], "Ta": [[8.25, 10.93, 4.25], [1.03, 1.01, 5.33], [5.11, 5.35, 8.05], [1.34, 11.63, 1.89], [6.19, 9.55, 1.4], [7.0, 4.52, 5.57], [11.55, 5.72, 2.5], [5.89, 11.03, 6.74], [10.07, 7.17, 9.63], [5.94, 6.02, 2.32], [1.11, 7.37, 7.87]], "Te": [[6.47, 2.0, 3.68], [10.61, 10.5, 7.68]], "Zr": [[9.23, 10.22, 10.91], [0.33, 2.78, 8.22]]}}, "density": {"method": "The volume that VASP's r²SCAN+rVV10 gave after the learned potential's quench.", "known_error": "It was 4% from the measured density (root mean square) in 45 oxide glasses and dense films.", "g_per_cm3": 6.6}, "thermal_conductivity": {"method": "Calculated by the harmonic theory of Allen and Feldman, in r²SCAN+rVV10 without spin, by our plane-wave PAW DFT code. That relaxed the cell's atoms again at its volume, to 0.003 eV/Å, and found its force constants by perturbation theory, at 500 eV and Γ. They were interpolated to 4×4×4 wavevectors, with the long-ranged forces of the Born charges. A mode's diffusivity sums its couplings to the others by the heat flux, and we gave that sum's delta function a Gaussian's standard deviation of 0.87 meV, which is four spacings of the lower half of the modes. The modes have Bose–Einstein statistics, and the structure is frozen at every temperature. Anharmonicity, the long free paths of sound waves, any electrons' heat and a film's interfaces are left out.", "known_error": "It usually reads low, and it failed its check on films. For about 55 bulk oxide glasses at room temperature, it gave a median 0.8 of the measured value, and 0.65 to 1.1 for eight in ten. About a quarter of those were measured as diffusivities, which we multiplied by our own heat capacities. For 19 oxide and nitride films the median was 0.8 too, but that range was 0.5 to 1.6, and it predicted the changes between one laboratory's films no better than assuming none. In–Zn and In–Ga–Zn oxides read 0.45 to 0.75, and no oxide of Hf or Zr could be checked. Other temperatures are nearly unchecked, and the cold values can be much lower still, as Si₃N₄'s was at 100 K.", "at_300_k_w_per_m_k": 0.639, "along_x_y_and_z_at_300_k_w_per_m_k": [0.586, 0.66, 0.671], "by_temperature_w_per_m_k": {"100 K": 0.361, "150 K": 0.47, "200 K": 0.547, "250 K": 0.601, "300 K": 0.639, "400 K": 0.686, "500 K": 0.712, "600 K": 0.727}}, "dielectric_response": {"method": "Perturbation theory in r²SCAN+rVV10 by our DFT code, on a shifted 2×2×2 mesh, with the ions' part from the harmonic modes at Γ. One soft mode can dominate that part in a cell.", "known_error": "These weren't themselves checked against measurements. In 356 oxide cells both constants were a median 2% above those of a method in VASP, whose static constant erred by about 25% against measured oxides. That one was 1.6 to 1.8 times too high for five of nine films with much La or Zr, and only 0.4 to 0.6 of the four highest measured constants, those of Nb₂O₅, SrTa₂O₆, LaLuO₃ and a bismuth borate.", "electronic_dielectric_constant": 4.07, "static_dielectric_constant": 20.4, "mean_born_charges_e": {"La": 4.2, "O": -2.42, "Ta": 5.3, "Te": 3.53, "Zr": 4.37}}, "run_times": ["r²SCAN+rVV10 relaxation, perturbation theory with a field and Allen–Feldman sums in our DFT code (103 atoms): 807 s on 16 vCPUs (AMD EPYC)."]}